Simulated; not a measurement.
{"formula": "ZrS2", "space_group": "P-3m1", "property": "an insulator's quasiparticle gap, as photoemission measures it", "method": {"name": "a repeat of G₀W₀, starting from the crystal as relaxed in r²SCAN+rVV10", "program": "VASP 6.6.1", "settings": {"start": "r²SCAN"}, "as_run": ["G₀W₀ was repeated only on a coarser k-mesh and with the smaller bases, with no estimate of the repeat's own error. The corrections for finer meshes and for the largest basis are our DFT code's in both results, and are unchecked."], "by_quantity": ["band gap, least direct gap: G₀W₀ from r²SCAN"], "the_first_calculation_in_general": "One step of many-body perturbation theory corrects a starting functional's band edges for screened exchange and correlation. Excitons, phonons and spin–orbit coupling, which usually lower absorption edges, are left out. Started from r²SCAN it averaged 0.1 eV above 24 simple solids' measured gaps, and started from HSE06 0.3, scattering by 0.2. From r²SCAN, shallow filled d levels left gaps too narrow, by 1.4 eV in CuCl and 0.5 in ZnO, probably partly because our basis is incomplete. Our DFT code calculates the quasiparticle levels. Our own scripts extrapolate them in plane waves and k-points, interpolate the corrections onto the crystal's denser bands, and for heavy atoms may estimate spin–orbit coupling from its effect in r²SCAN."}, "notes": ["VASP repeated G₀W₀ from r²SCAN on the ground state's structure, with its own PAW files, on 144 k-points. It also repeated the runs that extrapolate the basis, up to a cutoff of 260 eV in the screening, on a coarse mesh. The corrections for finer meshes and higher cutoffs are our DFT code's."], "caution": "Some of these results are doubtful; see the notes after them.", "structure": {"cell": {"a": 3.674, "c": 5.86}, "sites": [["Zr", "1a", 0, 0, 0], ["S", "2d", "1/3", "2/3", 0.2462]], "relaxed_in": "r²SCAN+rVV10", "starting_structure": "a calculated one from the Materials Project"}, "values": {"band_gap_by_G₀W₀_from_r²SCAN_in_eV": 2.01, "least_direct_gap_by_G₀W₀_from_r²SCAN_in_eV": 2.68, "excess_of_the_least_direct_gap_over_the_band_gap_by_G₀W₀_from_r²SCAN_in_eV": 0.67}, "notes_on_the_results": {"notes": ["Band gap by G₀W₀: 2.01 eV with VASP's runs in place of those of our DFT code, against 1.94 from our DFT code alone. The least direct gap is 2.68 eV, against 2.61.", "G₀W₀ was repeated only on a coarser k-mesh and with the smaller bases, with no estimate of the repeat's own error. The corrections for finer meshes and for the largest basis are our DFT code's in both results, and are unchecked."]}, "run_times": {"this_calculation": ["VASP, G₀W₀@r²SCAN quasiparticle energies with their ground state, 4 runs (3 atoms): from 32 s (9 k-points, 160 bands, 100 eV screening cutoff) to 5.5 min (144 k-points, 160 bands, 100 eV screening cutoff) on 16 vCPUs, summing to 7.8 min."]}}